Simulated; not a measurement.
{"formula": "LaRhZnSi2", "space_group": "I-4m2", "property": "relaxed structure and formation energy", "method": {"name": "r²SCAN", "program": "dft", "known_error": "On alloys and other crystals with few anions or none in our tests, it missed measured formation enthalpies by 0.05 eV per atom and volumes by 1.5% on average. Its competing phases and elements may have used any of our builds. Put on one zero, their energies agreed within 0.13 meV per atom in nine of ten, but about one magnetic run in fifty ended in another state."}, "notes": ["A learned potential took the relaxation's first steps, and DFT finished it. No distortion of lower symmetry was looked for, except any that an order of spins or orbitals brings, so the crystal may be unstable against one.", "The hull is built from a list of measured and predicted phases of these elements, in the same method. Most of those were relaxed by a learned potential and then loosely by DFT, which in a few left the potential's cell as it was.", "In our tests the cohesive energies of 22 transition metals missed by 0.4 eV per atom on average, and a compound carries its elements' errors in proportion.", "The states at the Fermi level are averaged over about 0.1 eV.", "The formation energy is relative to double hcp La, fcc Rh, hcp Zn and diamond Si.", "Our list of phases has no other structure of this formula, so none was compared."], "structure": {"cell": {"a": 4.159, "c": 10.31}, "sites": [["La", "2a", 0, 0, 0], ["Rh", "2c", 0, 0.5, 0.25], ["Zn", "2d", 0, 0.5, 0.75], ["Si", "4e", 0, 0, 0.3797]], "relaxed_in": "r²SCAN", "before_relaxation": {"source": "a calculated one, made by putting other elements into a structure from the Materials Project or the Crystallography Open Database and relaxing it with the learned potential PET-OMat", "space_group": "I-4m2", "cell": {"a": 4.148, "c": 10.445}, "sites": [["La", "2a", 0, 0, 0], ["Rh", "2c", 0, 0.5, 0.25], ["Zn", "2d", 0, 0.5, 0.75], ["Si", "4e", 0, 0, 0.382]]}}, "values": {"formation_energy_eV_per_atom": -0.798, "energy_above_hull_meV_per_atom": 34, "cohesive_energy_eV_per_atom": 4.83, "band_gap_eV": 0.0, "states_at_fermi_level_per_eV_per_atom": 0.44, "unenhanced_sommerfeld_coefficient_mJ_per_K2_per_mol_of_atoms": 1.03, "density_g_per_cm3": 6.77, "volume_Å3_per_atom": 17.83, "magnetic_order": "none", "dimensions_of_bonding": 3, "is_polar": false, "nearest_neighbours_Å": {"Rh–Si": 2.47, "Zn–Si": 2.47, "La–Si": 3.19}, "neighbours": {"La": "8 Si at 3.19 Å, 4 Rh at 3.31 Å and 4 Zn at 3.31 Å", "Rh": "4 Si at 2.47 Å, 4 Zn at 2.94 Å and 4 La at 3.31 Å", "Zn": "4 Si at 2.47 Å, 4 Rh at 2.94 Å and 4 La at 3.31 Å", "Si": "2 Rh at 2.47 Å, 2 Zn at 2.47 Å, 1 Si at 2.48 Å and 4 La at 3.19 Å"}, "lowest_mixture_of_other_formulas": [{"formula": "La2Rh3Si5", "space_group": "Ibam", "share_of_atoms": 0.667, "formation_energy_eV_per_atom": -0.997, "structure_is_from": "the Materials Project"}, {"formula": "LaZn3Si", "space_group": "I4mm", "share_of_atoms": 0.333, "formation_energy_eV_per_atom": -0.504, "structure_is_from": "Alexandria"}], "energy_above_that_mixture_meV_per_atom": 34}, "notes_on_the_results": {"notes": ["No lower state came from starting with parallel or opposed spins."]}, "run_times": {"relaxation_and_ground_state": ["The learned potential PET-MAD, first guess at the structure, which DFT may not use (5 atoms): 10 s on 4 vCPUs (AMD EPYC).", "r²SCAN single point, 11 runs: from 6 s (5 atoms, 128 k-points, spin-polarised) to 33 s (5 atoms, 400 k-points, spin-polarised, light settings) on 4 vCPUs, summing to 2.6 min.", "r²SCAN relaxation (5 atoms, 512 k-points, 5 steps): 16 s on 16 vCPUs (Intel Xeon).", "r²SCAN single point with band energies (5 atoms, 512 k-points, bands at 210 k-points): 10 s on 4 vCPUs (AMD EPYC 9R45).", "Together these used 16 vCPU-minutes."]}}